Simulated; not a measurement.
{"formula": "SrPd2F8", "space_group": "C2/m", "property": "infrared spectrum", "method": {"name": "r²SCAN, from the harmonic vibrations at Γ and the Born charges, with those charges from Berry phases, and with the electronic permittivity in HSE06", "program": "dft", "known_error": "In our tests of r²SCAN on 200 measured infrared and Raman lines of 41 crystals, half of the frequencies were within 1.6% and nine in ten within 7%, soft ones worst, but no intensity was compared with a measurement; none of those tests was on a magnet."}, "notes": ["In our tests HSE06's electronic permittivity was 5% below the measured one in MnO, and 7 to 25% below PBEsol+U's in four oxides.", "By symmetry, the optical modes are 9Ag + 6Bg, seen in Raman spectra alone; and 6Au + 9Bu, seen in infrared spectra alone.", "Only a few kinds of bond are examined in naming a mode's motion, so it may also stretch others.", "The magnetic order has less symmetry than the atoms, and the modes are averaged over its domains, so any splitting that it causes is left out.", "The lines are at their harmonic, transverse frequencies. Stability away from Γ wasn't calculated. Intensities are areas, averaged over directions and for a mole of the formula as it's written. A relative one has the largest as 100, and is null where symmetry forbids the line. Brackets give the direction of the field that is absorbed. Only the main shares of the kinetic energy are given.", "The remaining notes are on the crystal's structure and ground state.", "r²SCAN can choose the wrong magnetic order, or give one to a crystal that really has none."], "caution": "Some of these results are doubtful; see the notes after them.", "values": {"infrared_active_lines": 15, "strongest_line_cm-1": 574, "its_intensity_km_per_mol": 865, "total_intensity_km_per_mol": 2801, "highest_polar_longitudinal_frequency_cm-1": 658, "lines": [{"frequency_cm-1": 85, "symmetry": "Bg", "relative_intensity": null, "raman_active": true, "kinetic_energy": "F 96%"}, {"frequency_cm-1": 90, "symmetry": "Au (∥ b)", "relative_intensity": 0, "raman_active": false, "kinetic_energy": "F 100%"}, {"frequency_cm-1": 92, "symmetry": "Bu (⊥ b)", "relative_intensity": 5, "raman_active": false, "kinetic_energy": "Sr 76%, Pd 16%"}, {"frequency_cm-1": 111, "symmetry": "Ag", "relative_intensity": null, "raman_active": true, "kinetic_energy": "F 53%, Pd 47%"}, {"frequency_cm-1": 117, "symmetry": "Bu (⊥ b)", "relative_intensity": 6, "raman_active": false, "kinetic_energy": "Sr 48%, F 42%"}, {"frequency_cm-1": 118, "symmetry": "Bg", "relative_intensity": null, "raman_active": true, "kinetic_energy": "Pd 55%, F 45%"}, {"frequency_cm-1": 122, "symmetry": "Au (∥ b)", "relative_intensity": 5, "raman_active": false, "kinetic_energy": "F 51%, Sr 44%"}, {"frequency_cm-1": 137, "symmetry": "Ag", "relative_intensity": null, "raman_active": true, "kinetic_energy": "Pd 63%, F 37%"}, {"frequency_cm-1": 138, "symmetry": "Bg", "relative_intensity": null, "raman_active": true, "kinetic_energy": "F 94%"}, {"frequency_cm-1": 196, "symmetry": "Au (∥ b)", "relative_intensity": 14, "raman_active": false, "kinetic_energy": "F 76%, Sr 23%"}, {"frequency_cm-1": 197, "symmetry": "Ag", "relative_intensity": null, "raman_active": true, "kinetic_energy": "F 89%"}, {"frequency_cm-1": 207, "symmetry": "Bu (⊥ b)", "relative_intensity": 6, "raman_active": false, "kinetic_energy": "F 81%"}, {"frequency_cm-1": 227, "symmetry": "Au (∥ b)", "relative_intensity": 3, "raman_active": false, "kinetic_energy": "F 86%"}, {"frequency_cm-1": 230, "symmetry": "Bg", "relative_intensity": null, "raman_active": true, "kinetic_energy": "F 100%"}, {"frequency_cm-1": 234, "symmetry": "Bu (⊥ b)", "relative_intensity": 5, "raman_active": false, "kinetic_energy": "F 66%, Sr 24%"}, {"frequency_cm-1": 242, "symmetry": "Bg", "relative_intensity": null, "raman_active": true, "kinetic_energy": "F 93%"}, {"frequency_cm-1": 246, "symmetry": "Ag", "relative_intensity": null, "raman_active": true, "kinetic_energy": "F 67%, Pd 33%"}, {"frequency_cm-1": 247, "symmetry": "Bu (⊥ b)", "relative_intensity": 7, "raman_active": false, "kinetic_energy": "F 88%"}, {"frequency_cm-1": 265, "symmetry": "Au (∥ b)", "relative_intensity": 0, "raman_active": false, "kinetic_energy": "F 81%, Pd 17%"}, {"frequency_cm-1": 289, "symmetry": "Ag", "relative_intensity": null, "raman_active": true, "kinetic_energy": "F 85%"}, {"frequency_cm-1": 308, "symmetry": "Bu (⊥ b)", "relative_intensity": 90, "raman_active": false, "kinetic_energy": "F 80%, Pd 20%", "motion": "stretches Pd–F"}, {"frequency_cm-1": 318, "symmetry": "Ag", "relative_intensity": null, "raman_active": true, "kinetic_energy": "F 98%", "motion": "stretches Pd–F"}, {"frequency_cm-1": 405, "symmetry": "Ag", "relative_intensity": null, "raman_active": true, "kinetic_energy": "F 92%", "motion": "stretches Pd–F"}, {"frequency_cm-1": 417, "symmetry": "Bu (⊥ b)", "relative_intensity": 5, "raman_active": false, "kinetic_energy": "F 90%", "motion": "stretches Pd–F"}, {"frequency_cm-1": 524, "symmetry": "Ag", "relative_intensity": null, "raman_active": true, "kinetic_energy": "F 89%", "motion": "stretches Pd–F"}, {"frequency_cm-1": 536, "symmetry": "Bu (⊥ b)", "relative_intensity": 54, "raman_active": false, "kinetic_energy": "F 84%, Pd 16%", "motion": "stretches Pd–F"}, {"frequency_cm-1": 555, "symmetry": "Bu (⊥ b)", "relative_intensity": 24, "raman_active": false, "kinetic_energy": "F 95%", "motion": "stretches Pd–F"}, {"frequency_cm-1": 574, "symmetry": "Au (∥ b)", "relative_intensity": 100, "raman_active": false, "kinetic_energy": "F 72%, Pd 28%", "motion": "stretches Pd–F"}, {"frequency_cm-1": 577, "symmetry": "Bg", "relative_intensity": null, "raman_active": true, "kinetic_energy": "F 73%, Pd 27%", "motion": "stretches Pd–F"}, {"frequency_cm-1": 595, "symmetry": "Ag", "relative_intensity": null, "raman_active": true, "kinetic_energy": "F 91%", "motion": "stretches Pd–F"}]}, "structure": {"cell": {"a": 9.781, "b": 7.66, "c": 4.47, "beta": 97.59}, "sites": [["Sr", "2a", 0, 0, 0], ["Pd", "4i", 0.3818, 0, 0.7285], ["F", "4i", 0.1836, 0, 0.696], ["F", "4i", 0.4097, 0, 0.2351], ["F", "8j", 0.1159, 0.2487, 0.2634]], "relaxed_in": "r²SCAN", "starting_structure": "a calculated one from the Alexandria database"}, "ground_state": {"method": "r²SCAN", "program": "dft", "energy_above_hull_meV_per_atom": 89, "magnetic_order": "antiferromagnetic"}, "notes_on_the_results": {"notes": ["The second strongest line, at 308 cm⁻¹, is 90% as strong as the strongest, so a small error could make them change places.", "The Born charges, as means over directions and each element's atoms, are 2.89 for Sr, 2.79 for Pd and −1.06 for F. A line's dipole needn't follow from the mean Born charges, since their principal values run from 2.17 to 3.49 for Sr and from −2.37 to −0.19 for F.", "The remaining notes are on the crystal's structure and ground state.", "Without a U, the gap in r²SCAN of a compound with moments on an open d shell can be several times too narrow."]}, "run_times": {"this_property": ["r²SCAN finite-difference Γ-point phonons with their ground state (22 atoms, 72 k-points, spin-polarised): 12 min on 16 vCPUs (Intel Xeon).", "r²SCAN single point with Berry-phase polarisation, 34 runs (22 atoms, 150 k-points, spin-polarised): 30 s to 1.7 min each on 16 vCPUs, summing to 32 min.", "HSE06 single point (22 atoms, 36 k-points, spin-polarised): 2.4 min on 16 vCPUs (Intel Xeon).", "HSE06 DFPT permittivity and Born charges with their ground state (22 atoms, 36 k-points, further k-points of its own for the field's response, spin-polarised): 15 min on 32 vCPUs (Intel Xeon).", "Together these used 20 vCPU-hours."]}}